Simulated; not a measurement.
{"film": "amorphous In–Ga–Zn oxide (In:Ga:Zn = 1:3:2)", "defect": "one added H", "method": "Plane-wave PAW DFT in VASP 6.6.1, with the potentials In_d, Ga_d_GW, Zn, O and H, at 450 eV, in a periodic amorphous cell of about 72 metal atoms, made self-consistent at the one k-point (¼, ¼, ¼). Each run begins with a rough one in PBEsol, which in a charged cell gives a BRMIX warning, as it starts from neutral atoms. Every run is a single point at a structure that r²SCAN relaxed in our DFT code, in a cell that a learned potential had quenched. A defect's structure is a minimum from a search about one site. It needn't be the lowest there, nor its charge the stable one. The cell has one defect for about 100 O, and a uniform background cancels any charge. Its O are matched to the perfect film's by the least movement, which also names any vacant site, and a distance from the defect is from the nearest of that site and its H. r²SCAN and LAK are meta-GGAs, and HSE06 is a screened hybrid. A shift is a core electron's binding energy, as XPS sees it, less its element's mean in the perfect cell. An initial-state shift has no hole, and is that of the depth of r²SCAN's 1s level, for the metals too. A shift with the hole comes from the cost in total energy of taking an electron from one atom's O 1s, In 3d, Ga 2p or Zn 2p shell and out of the cell, while the valence electrons relax, without spin, and the atoms and the other core electrons are held. That cost less the 1s level's depth is set against its mean over eight O, or two atoms of that metal, drawn at random from the perfect cell, and the difference is added to the initial-state shift. A defect's cell is aligned with the perfect one on the levels of the half of the atoms that lie furthest from the defect. The atoms described are any hydroxyl's O, the nearest metal to any H on metal and, where electrons are trapped, the nearby metal or pair of metals whose spheres gain most s electrons in r²SCAN. Beside an H, those must also match the metals that hold the electrons in our DFT code. If that leaves no O or no metal, the most changed one is added, which is that within 4 Å whose 1s level the defect moves most, up or down. In, Ga and Zn count as bonded to O within 2.65, 2.35 and 2.5 Å, and to H within 2.45, 2.2 and 2.25, and H to O within 1.3.", "film's_making": "The film is modelled by 8 cubic, periodic and stoichiometric cells of 168 atoms, with no surface and no hydrogen of their own. A learned potential cooled each from a melt, at 10 K/ps from 1,900 to 700 K, at no pressure. r²SCAN relaxed the cells to zero pressure, though a cube keeps a shear stress of about 1 GPa, and aged them: it put a vacancy (neutral, and +2) or a proton at each O, or a hydride beside each metal atom, relaxed, undid that and relaxed again, and kept any form that was over 0.04 eV lower with no O–O or metal–metal bond. A wider search can still find lower ones. A sputtered or ALD film isn't made so, and its structure may differ.", "known_errors": "An initial-state shift can have the wrong sign beside a defect: in our first 450 or so defects, r²SCAN's hole added 0.4 to 1.0 eV at a hydroxyl, and took 0.3 to 1.0 eV from a metal with trapped electrons, 0.2 ± 0.1 from a hydride's metal and 0.1 ± 0.2 from an O beside a vacancy. Beside a charged defect that was alone, with no free carriers, the shifts would be roughly 0.2 eV higher for each positive charge and lower for each negative one, which can be 100% of them, and that isn't added. The few drawn atoms leave the zero of the shifts with a hole unsure by about 0.04 eV, or 8% of a shift of 0.5 eV. In five defects' cells, a cutoff of 600 eV or four k-points moved r²SCAN's shifts by at most 0.01 eV, or 2% of their mean size. Between gases, such shifts were within about 5% of those of PySCF with all electrons, though each metal had only two or three gases. No larger cell was tried, and no second code has repeated a film.", "lab_check": "Against hydroxyls' measured O 1s shifts in eight crystalline hydroxides and oxyhydroxides, r²SCAN's were 14% (0.16 eV) off on average, mostly too small, which passes our bar of 25%. LAK's and HSE06's were 12% off. In amorphous InGaZnO₄, ZnGa₂O₄ and ZnAl₂O₄, seven separations of O 1s from a metal's line, less the same in that metal's own oxide, were 92% (0.23 eV) off in r²SCAN, which misses that bar, though the sources themselves scatter by 0.1 to 0.3 eV. The shifts of metal–metal bonds in GaSe and InSe had the right sign and were 33% too small, but are too few for a test. No shift at a vacancy or a hydride was checked.", "series": "XPS shifts: added H atoms in amorphous In–Ga–Zn oxide (In:Ga:Zn = 1:3:2)", "cell": {"name": "cell 7, site 155", "atoms_with_no_defect": "In12 Ga36 Zn24 O96", "side_Å": 12.93, "film's_density_g/cm³": 5.48}, "charge": "+1", "hydrogen_is": "a hydroxyl", "atoms_within_4_Å_of_the_defect_or_described_below,_by_their_numbers_in_this_cell,_xyz_in_Å": "H 168: 0.00 0.00 0.00; O 94: -0.64 0.70 0.21; O 117: 1.47 -1.11 0.16; Zn 68: 0.09 -1.59 1.45; Zn 56: 2.32 0.56 -0.50; In 1: -0.74 1.74 -1.74; Zn 71: -0.37 1.72 1.95; O 162: 1.35 1.60 -1.88; O 84: -1.46 -0.05 -2.47; Ga 31: -2.66 0.19 1.11; O 155: -1.83 -1.29 1.83; O 131: 0.64 0.35 2.95; O 103: 2.53 1.60 1.24; O 127: -2.35 1.94 1.71; O 75: -1.14 3.32 -0.46; Ga 46: 2.31 -2.69 -0.25; O 147: -3.58 0.20 -0.45; O 152: -0.64 -3.58 1.32; Ga 24: -0.76 -1.32 -3.60; Ga 26: 2.43 0.91 2.99; O 119: 0.59 -2.25 3.24", "atoms": [{"line": "O 1s of atom 94", "is": "a hydroxyl's O", "neighbours_(and_how_many_O_each_metal_has)": "Zn at 2.03 Å (4 O), In at 2.22 Å (5 O), Ga at 2.27 Å (5 O); H at 0.975 Å", "from_the_defect_Å": 0.98, "in_the_perfect_film": "Zn at 1.98 Å (4 O), Zn at 2.02 Å (5 O), Ga at 2.03 Å (5 O), In at 2.07 Å (4 O)", "moved_from_there_Å": 0.55, "initial-state_shift_in_r²SCAN_eV": 0.62, "of_which_the_change_from_the_perfect_film_eV": 0.65, "shift_with_the_hole_eV": {"r²SCAN": 1.07, "LAK": 1.18, "HSE06": 1.08}}, {"line": "Zn 2p of atom 68", "is": "the most changed metal within 4 Å", "neighbours": "O at 1.95, 1.97, 1.98 and 2.13 Å; nearest metal Ga at 2.95 Å", "from_the_defect_Å": 2.15, "in_the_perfect_film": "O at 1.97, 2.02, 2.04, 2.18 and 2.21 Å; nearest metal Ga at 3.09 Å", "moved_from_there_Å": 0.24, "initial-state_shift_in_r²SCAN_eV": 0.34, "of_which_the_change_from_the_perfect_film_eV": 0.4, "shift_with_the_hole_eV": {"r²SCAN": 0.35, "LAK": 0.39, "HSE06": 0.34}}], "other_atoms_within_4_Å": {"columns": "the atom (and its neighbours), its distance from the defect in Å, its initial-state shift in r²SCAN, and the change in that from the perfect film, in eV", "rows": ["O 117 (GaZn2) 1.85 0.35 0.58", "Zn 56 (4 O) 2.44 0.23 0.33", "In 1 (5 O, was 4 O) 2.57 0.20 0.06", "Zn 71 (4 O) 2.63 0.46 0.08", "O 162 (InGaZn) 2.81 0.02 0.07", "O 84 (In3Ga, was In2Ga) 2.87 0.05 0.03", "Ga 31 (5 O) 2.89 0.23 0.17", "O 155 (Ga2Zn, was Ga3Zn) 2.89 -0.01 0.22", "O 131 (Ga2Zn, was InGa2Zn) 3.04 0.03 0.17", "O 103 (Ga2Zn) 3.24 0.36 0.08", "O 127 (Ga2Zn2) 3.50 0.22 0.21", "O 75 (InGa2) 3.55 0.15 -0.16", "Ga 46 (4 O) 3.55 -0.08 0.27", "O 147 (InGa2) 3.61 -0.10 -0.08", "O 152 (Ga3Zn) 3.87 -0.02 0.04", "Ga 24 (4 O) 3.91 0.27 0.05", "Ga 26 (4 O) 3.96 0.24 0.11", "O 119 (InGa2Zn) 3.99 0.35 0.06"]}, "initial-state_shifts_in_r²SCAN_of_the_cell's_95_O_other_than_a_hydroxyl's": {"mean_change_from_the_perfect_film_of_the_11_within_4_Å_eV": 0.11, "greatest_eV": {"here": 0.97, "at_the_same_sites_in_the_perfect_film": 0.91}, "number_over_+0.8_eV": {"here": 2, "at_the_same_sites_in_the_perfect_film": 1}}, "rough_addition_to_the_shifts_beside_the_defect_if_it_were_alone,_with_no_background_or_free_carriers,_as_a_point_charge_in_the_film's_calculated_static_permittivity_eV": 0.23, "mean_seconds_for_one_hole_on_16_vCPUs,_with_the_last_two_starting_from_r²SCAN's_orbitals": {"the start in PBEsol": 188, "r²SCAN": 310, "LAK": 328, "HSE06": 2340}, "run_times": ["r²SCAN ground state, with core levels and field gradients, in VASP, 2 runs (168 to 169 atoms): 722 to 778 s each on 16 vCPUs (AMD EPYC, Intel Xeon).", "single points with a core hole in r²SCAN, then LAK, then HSE06, in VASP, 2 runs (169 atoms): 2,735 to 3,597 s each on 16 vCPUs (AMD EPYC, Intel Xeon).", "LAK ground state, with core levels and field gradients, in VASP (169 atoms): 910 s on 16 vCPUs (AMD EPYC).", "HSE06 ground state, with core levels and field gradients, in VASP (169 atoms): 6,338 s on 16 vCPUs (AMD EPYC)."]}